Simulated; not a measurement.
{"property": "formation energy and charge levels of a defect in a 2D semiconductor or insulator", "host": "monolayer WS₂ (2H) under 2% biaxial compression", "formula": "WS2", "defect": "a vacancy on a site of S", "symbol": "v_S", "series": ["Atoms on a site of S, in monolayer WS₂ under 2% biaxial compression, with what is put in changing", "v_S in monolayer WS₂, with the biaxial strain changing"], "method": "Plane-wave PAW DFT in our DFT code, on a free-standing monolayer that repeats only in its plane, with no symmetry and no vibrations. r²SCAN+rVV10 made 55 rough relaxations in a cell of 48 sites at one k-point, from different sites, remade bonds, random moves and net spins, and from the lowest neutral shapes among 120 relaxations in the learned potential PET-MAD and in another. r²SCAN+rVV10 relaxed the lowest few at each charge in the main cell of 108 sites at Γ, and HSE06, which has no dispersion here, relaxed the lowest few of those, and each charge's shape at the next. r²SCAN+rVV10 also tried HSE06's lowest. rev-vdW-DF2 relaxed only r²SCAN+rVV10's lowest, or failing that HSE06's. Each of these three functionals has its own lattice, which is strained and held. Forces were brought under 0.025 eV/Å. The charges from −2 to +2 were tried. The screened hybrid is a single point on HSE06's structure. It is r²SCAN with a share of exact exchange that follows the sheet's calculated screening, from 7% at short range to 100% at long range. Spin–orbit coupling is only in the values that name it, which are single points with any moment along the normal. Each listed charge's lowest state in the main cell was tested by our DFT code's search for lower electronic states. A charged cell is corrected to a lone defect by our own form of the dielectric-slab correction (after Komsa and others, Phys. Rev. X 4, 031044), with r²SCAN+rVV10's static polarisabilities and the far atoms' potentials.", "lab_check_and_known_error": "This kind missed its lab check for levels, sites and ionisation energies, and passed it for the type of doping. The levels were measured by tunnelling in Mo and W dichalcogenides on substrates, while these sheets are free, and are themselves uncertain by 0.1 to 0.35 eV. With spin–orbit shifts added, HSE06's one-electron levels missed 21 measured depths by 0.30 eV on average (14% of the gap, against a mark of 10%), mostly by being shallower, and ordered 87% of clearly different pairs rightly. Its charge transition levels missed 12 by 0.29 eV (15%), the screened hybrid's by 0.27 (14%), and both ordered only 55% rightly. HSE06 had the measured type of doping in 24 of 26 cases, and the site, shape or spin in 10 of 14, some of them measured on thicker crystals, and two hosts' ionisation energies missed by 3% on average. Before doubtful measurements were set aside those were 25 of 29, 10 of 15 and, for three hosts, 6%. No formation energy was checked against a measurement. In r²SCAN+rVV10, and mostly in Mo and W dichalcogenides, a cell about twice as large moved formation energies and levels by 0.02 eV on average (under 1% of the mean energy or gap), though a shallow carrier's can move by 0.2. In that functional VASP repeated 49 formation energies to 0.02 eV on average (0.7% of their mean size), and 99 levels to under 0.01 eV (0.3% of the gap). In 59 cases from across this kind, a search with three times the starts found an HSE06 state that was over 0.1 eV lower (4% of a typical gap) at 10 of 195 charges, by up to 0.85 eV, though at none in a Mo or W dichalcogenide.", "definitions": "A defect counts as named while its guests stay near their sites and no other atom leaves its own by most of a bond. Other defects of the same atoms, such as swaps, weren't searched in full. Charge transition levels are thermodynamic, between the lowest shapes and spins found at each charge, and include the weakly screened energy of charging a sheet in vacuum. Of the band gaps, only the screened hybrid's and G₀W₀'s have that energy too, so a level just beyond another method's edge (a negative depth) can be inside a free sheet's gap. The screened hybrid's depths can be a few tenths of an eV too large, as its gap is mostly wider than G₀W₀'s and lacks spin–orbit coupling. A substrate or a dielectric would narrow the gap, and make donors and acceptors shallower. A carrier spreads over the cell if its mean weight on the outer half of the atoms is over 60% of that on all. A charge that is only such a carrier isn't counted, and a method that doesn't hold a charge has no value for its levels. A defect that is positive at mid-gap acts as a donor, and one that is negative as an acceptor, while a neutral one may still be a deep trap. There two charges are given where a level lies within 0.1 eV, and a neutral defect's spread carrier counts as given up. The screening length is 2π times the in-plane polarisability. One-electron levels are Kohn–Sham eigenvalues above that method's valence band, aligned by the far atoms with no charge correction. They're among the ten bands on either side of the last filled one, less those that spread over the cell. Without spin or spin–orbit coupling each holds two electrons. HSE06's solid reservoirs have r²SCAN+rVV10's cells, which are scaled to its own minimum unless they hold layers, chains or molecules. In a limit that is rich in one of the host's elements, the monolayer sets the other's, and no further compound is considered. A method in which the monolayer is unstable against its elements has no such limits. Heights count from the bent sheet, and nearest atoms are in Å from the defect's middle, with z along the normal. Moments are Hirshfeld's. A small v is a vacancy.", "notes": ["At the charge +2, r²SCAN+rVV10 didn't hold a further hole at the defect.", "At the charge +1, r²SCAN+rVV10 didn't hold a further hole at the defect.", "In HSE06 the level to the charge -2 lies well inside the conduction band, and isn't listed."], "host_values": {"lattice_constants_Å": {"HSE06": [3.096], "r²SCAN+rVV10": [3.107], "rev-vdW-DF2": [3.11]}, "bonds_in_HSE06_Å": {"W–S": [2.39]}, "band_gap_eV": {"HSE06": 2.55, "screened hybrid": 3.12, "r²SCAN+rVV10": 2.11, "rev-vdW-DF2": 1.87, "r²SCAN+rVV10 with spin–orbit coupling": 1.76}, "valence_band_from_the_vacuum_eV": {"HSE06": -6.03, "screened hybrid": -6.36, "r²SCAN+rVV10": -5.87, "rev-vdW-DF2": -5.84, "r²SCAN+rVV10 with spin–orbit coupling": -5.65}, "static_screening_length_in_r²SCAN+rVV10_Å": 36.9, "formation_energy_eV_per_formula_unit": {"HSE06": -2.7, "r²SCAN+rVV10": -2.5, "rev-vdW-DF2": -2.45}}, "formation_energy_when_neutral_eV": {"from α-S": {"HSE06": 2.65, "r²SCAN+rVV10": 2.69, "rev-vdW-DF2": 2.57}, "W-rich": {"HSE06": 1.3, "r²SCAN+rVV10": 1.44, "rev-vdW-DF2": 1.35}, "S-rich": {"HSE06": 2.65, "r²SCAN+rVV10": 2.69, "rev-vdW-DF2": 2.57}}, "charge_with_the_Fermi_level_at_mid_gap": {"HSE06": "0", "screened hybrid": "0", "r²SCAN+rVV10": "0", "rev-vdW-DF2": "0"}, "charges_stable_within_the_gap": {"HSE06": [0, -1], "screened hybrid": [0, -1]}, "charge_transition_levels": [{"transition": "(0/-1)", "from_the_vacuum_eV": {"HSE06": -3.96, "screened hybrid": -4.0, "r²SCAN+rVV10": -4.0, "rev-vdW-DF2": -4.05, "r²SCAN+rVV10 with spin–orbit coupling": -4.01}, "above_the_valence_band_eV": {"HSE06": 2.08, "screened hybrid": 2.36, "r²SCAN+rVV10": 1.86, "rev-vdW-DF2": 1.79, "r²SCAN+rVV10 with spin–orbit coupling": 1.64}, "below_the_conduction_band_eV": {"HSE06": 0.47, "screened hybrid": 0.76, "r²SCAN+rVV10": 0.24, "rev-vdW-DF2": 0.08, "r²SCAN+rVV10 with spin–orbit coupling": 0.12}}], "agreement_of_the_methods": "HSE06, r²SCAN+rVV10 and rev-vdW-DF2 agree on the sign of the formation energy from the elements, and span 0.12 eV, or 4% of the largest. HSE06, screened hybrid, r²SCAN+rVV10 and rev-vdW-DF2 agree on its charge at mid-gap. From the vacuum, the 4 functionals' (0/-1) levels span 0.09 eV, or 4% of HSE06's gap.", "states": [{"charge": 0, "method": "HSE06", "net_spin_μB": 0, "structure": "A site of S is empty, and around it W–W is 2.95 Å, against 3.10 Å in the perfect sheet.", "one_electron_levels_in_the_gap_eV": {"HSE06": ["2.00 (×2): empty, 65% on W, 35% on S"], "r²SCAN+rVV10 with spin–orbit coupling": ["1.25 (×2): empty", "1.47 (×2): empty"]}, "nearest_atoms": ["W 0.00 -1.71 -0.14", "W 1.48 0.85 -0.14", "W -1.48 0.85 -0.14", "S -2.99 0.00 1.49", "S -1.49 2.59 1.49", "S 1.49 -2.59 1.49", "S 2.99 0.00 1.49", "S 1.49 2.59 1.49", "S -1.49 -2.59 1.49", "S 0.00 0.00 -1.78"]}, {"charge": -1, "method": "HSE06", "net_spin_μB": 1, "structure": "A site of S is empty, and around it W–W is 2.91, 2.93 and 3.07 Å, against 3.10 Å in the perfect sheet.", "largest_moments_μB": ["W 0.39", "W 0.35"], "one_electron_levels_in_the_gap_eV": {"HSE06": ["1.38: up, filled, 66% on W, 34% on S", "2.41: up, empty, 62% on W, 38% on S", "2.36: down, empty, 60% on W, 40% on S", "2.46: down, empty, 60% on W, 40% on S"], "r²SCAN+rVV10 with spin–orbit coupling": ["1.19: filled", "1.61: empty", "1.74: empty"]}, "charge_correction_eV": 0.82, "nearest_atoms": ["W -0.01 -1.66 -0.12", "W -1.53 0.82 -0.17", "W 1.54 0.83 -0.18", "S -1.51 2.56 1.47", "S 1.50 -2.56 1.50", "S 1.51 2.56 1.47", "S -1.51 -2.56 1.50", "S 3.01 0.00 1.49", "S -3.01 -0.01 1.50", "S 0.00 0.01 -1.79"]}], "run_times": ["r²SCAN+rVV10 single point in our DFT code (48 atoms): 15 s on 4 vCPUs (AMD EPYC).", "r²SCAN+rVV10 rough relaxations of the search, up to eight in turn, in our DFT code, 14 runs (47 atoms): 19 to 1,014 s each on 4 vCPUs (AMD EPYC, Intel Xeon).", "relaxations with a learned potential, and not DFT (47 atoms): 6 s on one shared H100.", "relaxations with the learned potential PET-MAD, and not DFT (47 atoms): 69 s on 16 vCPUs (Intel Xeon).", "r²SCAN+rVV10 single point in our DFT code, 5 runs (107 to 108 atoms): 39 to 127 s each on 16 vCPUs (Intel Xeon).", "r²SCAN+rVV10 relaxation in our DFT code, 7 runs (107 atoms): 40 to 137 s each on 16 vCPUs (AMD EPYC, AMD EPYC 9755, Intel Xeon).", "HSE06 single point in our DFT code (108 atoms): 9 s on one H200.", "HSE06 relaxation in our DFT code, 2 runs (107 atoms): 152 to 783 s each on 16 vCPUs (AMD EPYC 9755, Intel Xeon).", "HSE06 relaxation in our DFT code (107 atoms): 13 s on one H100.", "HSE06 search for a lower electronic state in our DFT code, 3 runs (107 atoms): 36 to 58 s each on one H100.", "r²SCAN+rVV10 search for a lower electronic state in our DFT code, 3 runs (107 atoms): 180 to 612 s each on 16 vCPUs (AMD EPYC, Intel Xeon).", "screened hybrid single point in our DFT code (108 atoms): 482 s on 16 vCPUs (AMD EPYC).", "screened hybrid single point with a search for a lower electronic state in our DFT code, 3 runs (107 atoms): 29 to 83 s each on one H100.", "rev-vdW-DF2 single point in our DFT code (108 atoms): 51 s on 16 vCPUs (AMD EPYC 9755).", "rev-vdW-DF2 relaxation with a search for a lower electronic state in our DFT code, 3 runs (107 atoms): 66 to 179 s each on 16 vCPUs (Intel Xeon).", "r²SCAN+rVV10 spin–orbit single point in our DFT code (108 atoms): 10 s on one H100.", "r²SCAN+rVV10 spin–orbit single point with a search for a lower electronic state in our DFT code, 3 runs (107 atoms): 14 to 30 s each on one H100."]}